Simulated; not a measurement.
{"formula": "Pd3Bi2S2", "space_group": "I2_13", "property": "Seebeck coefficient against doping and temperature", "of": {"carriers": "holes"}, "method": {"name": "Boltzmann equation at a constant relaxation time, on HSE06's bands with spin–orbit coupling, as our own script fitted them to its levels and r²SCAN's", "program": "The DFT code and BoltzTraP2 26.3.1", "known_error": "In our tests on five undoped semimetals at 300 K, it had the wrong sign in two, and missed the measured coefficients by 8 to 79 μV/K, while it gave another, Fe₂VAl, a false gap of about 1 eV. In later tests with the DFT code on ScAs and WSi₂, whose bands overlap by over 1 eV, it had the right signs, and missed their small coefficients by up to 7 μV/K. Our only test on a doped crystal whose bands overlap by over 0.1 eV in r²SCAN was Cu₃SbSe₄, which is really a semiconductor, and there it missed measured coefficients by up to 370 μV/K."}, "notes": ["Each mass is that of one parabolic band with as many holes and the same conductivity or Seebeck coefficient. Those are of the holes alone, and count the undoped crystal's own among them.", "While one sign of carrier conducts, the coefficient depends on how the relaxation time changes with energy, and not on its length. The second set of values has scattering in proportion to the density of states, which in doped crystals missed measurements by more, nearly always falling short, and sometimes had the wrong sign. Among undoped semimetals it had the measured sign in CoSi, NbP, NbAs, TaAs and ScAs, but on r²SCAN's bands not in Fe₂VAl.", "Doping only moves the Fermi level in the static crystal's bands, which is crude at 10²¹ per cm³. Phonon drag and polarons are left out, and whether the crystal can be so doped or so heated isn't calculated."], "caution": "Some of these results are doubtful; see the notes after them.", "structure": {"cell": {"a": 8.389}, "sites": [["Pd", "12b", 0.2814, 0, 0.25], ["Bi", "8a", 0.005, 0.005, 0.005], ["S", "8a", 0.2774, 0.2774, 0.2774]], "relaxed_in": "r²SCAN", "starting_structure": "a calculated one from the Materials Project"}, "values": {"seebeck_coefficient_microvolt_per_K": null}, "ground_state": {"method": "r²SCAN", "program": "dft", "energy_above_hull_meV_per_atom": 0, "magnetic_order": "none"}, "notes_on_the_results": {"notes": ["The fit to HSE06's levels misses by more than our check allows. So the figures are only a guide, and aren't counted as this crystal's values.", "The bands are r²SCAN's, corrected by a fit to HSE06's own levels at 58 k-points. Near the edges the fit misses a point that is left out of it by about 73 meV, on average.", "The bands have an overlap of 2.31 eV, against an overlap of 2.04 eV in r²SCAN with spin–orbit coupling. A narrow gap or an overlap can change much with the method, and these results with it.", "Within 0.3 eV of their top, the valence bands have maxima at Γ (one valley).", "BoltzTraP2 interpolated the bands from 580 k-points that symmetry leaves distinct, and misses further points in and around the overlap by about 5 meV.", "If the real crystal has a gap, even HSE06 may leave it too narrow or closed, since the structure was relaxed without one, which can move the bonds that set it.", "The undoped crystal's own electrons and holes change the coefficient by 10 μV/K or more up to 10²⁰ per cm³ at 300 K, up to 10²¹ at 600 K and up to 10²¹ at 900 K, and the second set's often at heavier doping and lower temperature too. Those values hang on the overlap, and on giving electrons and holes the same relaxation time.", "The undoped values hang on the overlap, and the coefficient above all on the assumption that electrons and holes have the same relaxation time.", "The highest power factor is sought among the dopings of 10¹⁷ to 10²¹ per cm³ that give the coefficient the carriers' own sign, and leave the Fermi level within 0.5 eV of the overlap. At 300, 600 and 900 K it is still rising at one of those limits. At 300, 600 and 900 K its coefficient is under 100 μV/K in size, so the carriers' own conduction of heat would leave a poor thermoelectric."]}, "run_times": {"this_property": ["r²SCAN+SOC single point with band energies, 14 runs (14 atoms, 6×6×6 k-mesh): from 25 s (bands at 4 k-points) to 2.6 min (bands at 62 k-points) on 16 vCPUs (Intel Xeon), summing to 21 min.", "Gaussian-process model of a hybrid's correction to the bands, 5 runs: 1 to 2 s each on 4 vCPUs (AMD EPYC), summing to 7 s.", "HSE06+SOC single point with band energies, 9 runs (14 atoms, 3×3×3 k-mesh, bands at 6 k-points, light settings): 3.4 to 4.8 min each on 32 vCPUs (Intel Xeon), summing to 37 min.", "BoltzTraP2, band interpolation and Boltzmann transport (14 atoms, 38 bands, 580 irreducible k-points): 13 s on 4 vCPUs (AMD EPYC).", "BoltzTraP2, band interpolation and search for valleys (14 atoms, 38 bands, 580 irreducible k-points): 6 s on 4 vCPUs (AMD EPYC).", "Together these used 25 vCPU-hours."]}}